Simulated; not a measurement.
{"formula": "Ir2S3", "space_group": "R-3c", "property": "spin–orbit splittings at the band edges", "method": {"name": "r²SCAN with spin–orbit coupling", "program": "dft", "known_error": "In our tests on 11 semiconductors with no atom heavier than tellurium, r²SCAN's split-off energies were typically 5% under the measured ones (in Carrier and Wei, arXiv:cond-mat/0403409), while its gaps are usually too narrow, and its spin splittings have had only one test against measurement (Sakano et al., arXiv:1205.3005)."}, "notes": ["The bands, and so the gap, were made self-consistent with spin–orbit coupling, with no atom moved.", "The crystal has an inversion, which with time reversal keeps every level twofold, so no band's spins are split.", "Coordinates of k are in the reciprocal axes of the conventional cell.", "The remaining notes are on the crystal's structure and ground state.", "The gap in r²SCAN is typically 20 to 30% too narrow, by our tests."], "structure": {"cell": {"a": 5.999, "c": 15.771}, "sites": [["Ir", "12c", 0, 0, 0.1483], ["S", "18e", 0.2969, 0, 0.25]], "relaxed_in": "r²SCAN", "starting_structure": "a calculated one from the Materials Project"}, "values": {"r²SCAN_gap_without_the_coupling_eV": 1.35, "r²SCAN_gap_with_the_coupling_eV": 1.25, "valence_top_at": "Γ", "conduction_bottom_at": "near k = (0.17, 0.42, 1)", "valence_spin_splitting_meV": 0, "valence_spin_splitting_coefficient_α_eV_Å": 0, "conduction_spin_splitting_meV": 0, "conduction_spin_splitting_coefficient_α_eV_Å": 0}, "ground_state": {"method": "r²SCAN", "program": "dft", "energy_above_hull_meV_per_atom": 0, "magnetic_order": "none"}, "notes_on_the_results": {"notes": ["Without the coupling, neither edge is a threefold level that lies clear of the other bands, so no split-off energy is given."]}, "run_times": {"this_property": ["r²SCAN+SOC single point with band energies (10 atoms, 4×4×4 k-mesh, with a search for the band edges over many further k-points): 7 s on 16 vCPUs (AMD EPYC)."]}}